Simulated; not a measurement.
{"formula": "GaTaO4", "space_group": "C2/m", "property": "phonon spectrum", "method": {"name": "harmonic phonons by finite displacements in r²SCAN", "program": "The DFT code for the forces and phonopy 4.13 for the interpolation, with our own scripts for the force constants and sums", "known_error": "In our tests of r²SCAN on insulators without moments, the highest optical frequency at Γ, without any longitudinal shift, was typically 1.3% from the measured one (91 crystals) and the entropy at 298 K 1.2% (62), with nine in ten within about 6 and 4%, but one soft polar mode was 30% too low."}, "notes": ["The force constants are from frozen waves at 6 distinct wavevectors, on a superlattice that is at least 7 Å across.", "The LO–TO splitting is from Born charges and ε∞ found by perturbation theory with r²SCAN.", "The optical frequencies at Γ are without the shift of the longitudinal modes.", "On a superlattice under 10 Å across the displacements may be off by 5% or more, since it has few of the long waves on which they rest.", "The sums over the modes are given whether or not the crystal survives to each temperature, and leave out anharmonicity and thermal expansion.", "An instability between the calculated wavevectors could be missed, as could a weak one to a uniform strain.", "The Debye temperature is that of a Debye spectrum with the same mean frequency, and can lie far from the usual one, which rests on the sound waves.", "The dispersion's lines are in the reciprocal axes of the conventional cell, and run from Γ up to the wave that doubles the primitive cell. A point with * is interpolated, which is least sure for the lowest branches, and can make a real mode imaginary. At ζ = 0 the longitudinal modes have their shift for that direction. On a superlattice under 10 Å across, a low mode with * can be off by half or more, as one was in our test of HfVGe.", "Wavevectors q are in the reciprocal axes of the conventional cell.", "The values leave out spin–orbit coupling.", "The remaining notes are on the crystal's structure and ground state.", "In a wide-gap oxide of Ti, V, Nb, Ta, Mo or W, the gap in r²SCAN is typically 0 to 15% below the measured edge of absorption, by our tests."], "caution": "The crystal's structure or ground state is in some doubt; see the notes after the results.", "structure": {"cell": {"a": 12.487, "b": 3.753, "c": 6.683, "beta": 106.94}, "sites": [["Ga", "4i", 0.0938, 0, 0.1951], ["Ta", "4i", 0.1911, 0, 0.769], ["O", "4i", 0.0647, 0, 0.8818], ["O", "4i", 0.1259, 0, 0.4925], ["O", "4i", 0.2722, 0, 0.1543], ["O", "4i", 0.3556, 0, 0.7932]], "relaxed_in": "r²SCAN", "starting_structure": "a calculated one from the Alexandria database"}, "values": {"has_imaginary_modes": false, "highest_frequency_cm-1": 1029, "optical_frequencies_at_gamma_cm-1": [100, 106, 120, 134, 134, 159, 204, 225, 257, 260, 269, 273, 274, 282, 286, 306, 318, 330, 378, 395, 413, 475, 492, 513, 515, 543, 553, 678, 715, 732, 788, 940, 942], "highest_longitudinal_frequency_at_gamma_cm-1": 1029, "frequencies_at_zone_boundary_cm-1": {"q = (1, 0, 0)": [42, 67, 86, 107, 131, 131, 134, 141, 180, 199, 226, 249, 261, 266, 274, 278, 286, 293, 302, 305, 333, 364, 400, 425, 481, 494, 506, 516, 577, 660, 678, 732, 774, 789, 947, 960], "q = (0, 0, 1/2)": [50, 59, 88, 101, 119, 120, 137, 144, 174, 212, 223, 236, 246, 253, 254, 275, 290, 291, 304, 309, 378, 381, 403, 432, 501, 513, 514, 534, 550, 556, 680, 702, 731, 822, 926, 1028], "q = (1, 0, 1/2)": [73, 89, 92, 97, 127, 143, 144, 150, 166, 207, 220, 222, 239, 254, 255, 280, 300, 302, 316, 325, 365, 368, 406, 406, 486, 494, 507, 515, 598, 616, 680, 703, 731, 846, 936, 984], "q = (1/2, 1/2, 0)": [78, 98, 103, 125, 146, 152, 168, 176, 203, 217, 230, 248, 253, 268, 269, 292, 292, 310, 333, 333, 358, 367, 395, 395, 427, 439, 542, 557, 589, 600, 650, 764, 835, 840, 952, 952], "q = (1/2, 1/2, 1/2)": [100, 105, 110, 122, 140, 141, 150, 172, 219, 221, 224, 233, 255, 256, 278, 286, 288, 310, 329, 333, 358, 371, 398, 403, 437, 439, 541, 556, 591, 594, 639, 753, 835, 850, 953, 959]}, "dispersion_cm-1": {"(ζ, 0, 0)": {"ζ = 0": [0, 0, 0, 100, 106, 120, 134, 134, 159, 210, 245, 257, 260, 269, 274, 277, 282, 286, 308, 318, 330, 378, 413, 438, 484, 492, 513, 515, 543, 661, 678, 732, 776, 788, 940, 964], "ζ = 1/2*": [30, 39, 83, 106, 107, 122, 133, 138, 167, 207, 238, 253, 260, 267, 275, 278, 280, 295, 304, 310, 332, 371, 407, 430, 483, 493, 509, 516, 561, 661, 678, 732, 775, 788, 943, 963], "ζ = 1": [42, 67, 86, 107, 131, 131, 134, 141, 180, 199, 226, 249, 261, 266, 274, 278, 286, 293, 302, 305, 333, 364, 400, 425, 481, 494, 506, 516, 577, 660, 678, 732, 774, 789, 947, 960]}, "(0, ζ, 0)": {"ζ = 0": [0, 0, 0, 100, 106, 120, 134, 135, 159, 204, 225, 257, 268, 269, 273, 274, 282, 306, 318, 330, 346, 378, 395, 413, 475, 492, 515, 543, 553, 606, 715, 732, 788, 839, 940, 942], "ζ = 1/2*": [69, 92, 107, 125, 150, 153, 169, 183, 212, 212, 220, 249, 250, 270, 270, 292, 293, 309, 332, 335, 358, 372, 381, 402, 429, 439, 541, 558, 588, 600, 650, 764, 834, 840, 952, 953], "ζ = 1": [42, 67, 86, 107, 131, 131, 134, 141, 180, 199, 226, 249, 261, 266, 274, 278, 286, 293, 302, 305, 333, 364, 400, 425, 481, 494, 506, 516, 577, 660, 678, 732, 774, 789, 947, 960]}, "(0, 0, ζ)": {"ζ = 0": [0, 0, 0, 100, 106, 120, 134, 134, 159, 204, 239, 257, 260, 269, 274, 282, 283, 286, 310, 318, 350, 378, 413, 427, 492, 513, 515, 543, 550, 553, 678, 724, 732, 788, 940, 1029], "ζ = 1/4*": [33, 37, 83, 99, 103, 124, 124, 142, 164, 204, 235, 255, 255, 257, 265, 273, 289, 291, 303, 312, 362, 387, 406, 430, 496, 513, 514, 540, 550, 554, 679, 711, 731, 806, 933, 1029], "ζ = 1/2": [50, 59, 88, 101, 119, 120, 137, 144, 174, 212, 223, 236, 246, 253, 254, 275, 290, 291, 304, 309, 378, 381, 403, 432, 501, 513, 514, 534, 550, 556, 680, 702, 731, 822, 926, 1028]}}, "density_of_states": {"bin_width_cm-1": 100, "percent_of_modes": [6, 17, 24, 16, 8, 10, 4, 4, 4, 5, 0]}, "mean_frequency_cm-1": 383, "mean_frequency_by_element_cm-1": {"Ga": 227, "Ta": 195, "O": 469}, "debye_temperature_of_the_mean_frequency_K": 735, "widest_gap_cm-1": 76, "branch_groups": [{"branches": 34, "range_cm-1": [0, 850], "kinetic_energy_percent": {"O": 65, "Ga": 18, "Ta": 17}}, {"branches": 2, "range_cm-1": [926, 1029], "kinetic_energy_percent": {"O": 96}}], "zero_point_energy_meV_per_atom": 71.2, "vibrational_free_energy_meV_per_atom": {"50 K": 71, "100 K": 70, "200 K": 61, "298 K": 45, "600 K": -40, "1000 K": -206}, "vibrational_entropy_J_per_K_mol_atoms": {"50 K": 1.2, "100 K": 4.6, "200 K": 12.4, "298 K": 19.0, "600 K": 33.7, "1000 K": 45.7}, "isochoric_heat_capacity_J_per_K_mol_atoms": {"50 K": 2.7, "100 K": 7.7, "200 K": 14.8, "298 K": 18.5, "600 K": 22.8, "1000 K": 24.1}, "isochoric_specific_heat_at_298_K_J_per_g_K": 0.353, "mean_on_site_force_constant_N_per_m": {"Ga": 259, "Ta": 660, "O": 262}, "rms_displacement_along_one_axis_at_298_K_Å": {"Ga": 0.072, "Ta": 0.06, "O": 0.086}, "rms_displacement_along_one_axis_at_0_K_Å": {"Ga": 0.037, "Ta": 0.027, "O": 0.056}, "rms_displacement_by_axis_at_298_K_Å": {"Ga": {"a": 0.073, "b": 0.075, "c": 0.068}, "Ta": {"a": 0.067, "b": 0.053, "c": 0.06}, "O": {"a": 0.091, "b": 0.086, "c": 0.083}}}, "ground_state": {"method": "r²SCAN", "program": "dft", "energy_above_hull_meV_per_atom": 58, "magnetic_order": "none"}, "notes_on_the_results": {"notes": ["The zone's boundary is listed only where a wave doubles the cell. The softest mode there has 68% of its kinetic energy on Ta, 16% on Ga and 16% on O, and moves the atoms mostly along b.", "The remaining notes are on the crystal's structure and ground state.", "The crystal lies 58 meV per atom above another structure of this formula, one built by analogy with a form of InTaO₄, in space group P2/c."]}, "run_times": {"this_property": ["r²SCAN single point, 97 runs: from 10 s (12 atoms, 72 k-points) to 32 s (24 atoms, 36 k-points) on 4 vCPUs (AMD EPYC), summing to 35 min.", "r²SCAN DFPT permittivity and Born charges with their ground state (12 atoms, 72 k-points, further k-points of its own for the field's response): 10 s on 16 vCPUs (AMD EPYC).", "phonopy, phonon spectrum and thermal properties from given force constants (12 atoms): 5 s on 4 vCPUs (AMD EPYC).", "phonopy, phonon density of states from given force constants (12 atoms): 3 s on 4 vCPUs (AMD EPYC).", "phonopy, phonon dispersion from given force constants (12 atoms): 2 s on 4 vCPUs (AMD EPYC).", "Together these used 2.4 vCPU-hours."]}}